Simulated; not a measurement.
{"property": "hyperfine couplings of a paramagnetic defect, as ESR and ENDOR would see them", "host": "bulk hexagonal BN", "formula": "BN", "defect": "a vacancy of B next to a vacancy of N", "symbol": "v_B–v_N", "charge": -1, "spin_S": "1/2", "method": "Every coupling is calculated by DFT, and not measured, in the plane-wave PAW program VASP 6.6.1 (a patched build), with the tensors as in Szász, Hornos, Marsman and Gali (Phys. Rev. B 88, 075202). Each is under its method's name: the screened hybrid HSE06; DD-PBE0, an unscreened hybrid with a share of 1/ε∞ = 0.262 of exact exchange (with ε∞ from r²SCAN in our DFT code); the meta-GGA r²SCAN; or the GGA PBEsol. With less exact exchange a trapped carrier tends to spread further. The cell has 168 sites, on the measured lattice (Wyckoff, Crystal Structures, volume 1, 1963), with the Γ point alone, a cutoff of 400 eV and the PAW files B and N. The starting structure and the spin came from an earlier search over sites, shapes and spins, in r²SCAN and HSE06 in our DFT code. HSE06 relaxed it at that spin, aiming at forces under 0.05 eV/Å. Each method was then made self-consistent at that one structure and spin, from HSE06's orbitals. The contact term includes VASP's perturbative term for the core's polarisation at B and N, which VASP finds with a GGA's potential in every method. The calculation is scalar-relativistic, with no spin–orbit coupling, and so has no g shift and no orbital term. It has no vibrations either. Nuclear spins, moments and abundances are from EasySpin's table, after Stone (IAEA INDC(NDS)-0658 and 0650).", "lab_check": "For nuclei other than transition-metal guests' own, the method passed its check against 73 measured couplings of 45 centres: HSE06's median error in a coupling's size was 7%, with 65 within 30%. DD-PBE0's was 7%, r²SCAN's 10% and PBEsol's 19%. HSE06's median error in 16 measured quadrupole couplings' sizes was 8%, and 58 of 71 centres had the point group of their source's model. Signs weren't checked, and many of the measured values were read from abstracts or from others' tables. Another 8 measured centres have no finished calculation.", "known_error": "In tests in HSE06 on a few centres, the largest coupling of the atom with the most spin changed by up to 7% in a cell twice as large (5 centres, in SiC, AlN, Si₃N₄ and HfO₂), by up to 3% with a higher cutoff and finer grids (9 centres), and by under 1% when relaxed further (10). In the first two of those tests, weaker couplings changed by up to 11% and 6%. All of those were at the Γ point. For five more centres in smaller cells of InGaZnO₄, In₂O₃ and ZnO, three of them at a mean-value point, the higher cutoff and finer grids changed none by over 4%. In narrower gaps the spin reaches further, and the errors are larger: for Se⁺ in Si, in PBEsol, 512 sites on a mesh changed the nearest Si's coupling by about 20%, and a weaker one by over a factor of two. Each PAW file was tested on a few small radicals or free ions, against all-electron X2C in PySCF in the same functional, with the coupling's operator by our own code. Each isotope below has VASP's error in a for the worst test with s-like spin, and for the worst with pure p or d spin, whose a comes from polarisation alone, where there was such a test. Those errors are percentages of the all-electron HSE06 value, and a positive one lies on the side away from zero. With p or d spin, much of r²SCAN's and PBEsol's difference from HSE06 in a is this error in the core's treatment, so b and the atoms' spins compare the functionals more fairly. The field gradients weren't tested in that way. Quadrupole couplings of B, Zn, Ga, Ge and In may be somewhat off. Searching 61 defects again, with three times the random moves, found a lower state at 7 of their 183 stable charges (4%).", "definitions": "Couplings are for H = S·A·I, with the state's whole spin S, and include the sign of the isotope's magnetic moment. The isotropic part a is the contact term. The axial part b is half of the dipolar principal value of largest size, so an axial tensor has a + 2b along its axis and a − b across it. At g = 2, 28.0 MHz splits a line by 1 mT. Vzz is the electric field gradient's principal value of largest size, and η is |Vxx − Vyy|/|Vzz|. In the methods other than HSE06, b and Vzz are from the principal values whose axes lie nearest to HSE06's. An atom's spin is the net spin, in electrons, of all the space that is nearer to it than to any other atom, so a vacancy's is shared among its neighbours. The parts by angular momentum are those within its PAW sphere, which misses much of a diffuse orbital and can take in some of a neighbour's. Places are in Å from the defect's middle. They and the axes are in the Cartesian frame of the primitive cell below. A small v is a vacancy.", "structure_in_HSE06": {"in_words": "A 3-fold site of N is empty. A 3-fold site of B is empty. The two empty sites are 1.45 Å apart.", "atoms_as_element_x_y_z_spin": ["B -0.79 -1.63 0.00 0.00", "B -1.80 0.14 0.00 0.00", "N 1.92 -0.26 0.01 0.45", "N 0.71 1.85 -0.01 0.45"]}, "spin_on_all_atoms_by_element": {"HSE06": {"B": 0.02, "N": 0.99}, "DD-PBE0": {"B": 0.01, "N": 0.99}, "r²SCAN": {"B": 0.01, "N": 0.99}, "PBEsol": {"B": 0.04, "N": 0.96}}, "isotopes": {"¹⁴N": {"I": "1", "γ/2π_MHz/T": 3.078, "Q_barn": 0.02044, "natural_abundance_percent": 99.632, "tests_on_radicals": {"with s-like spin": {"all_electron_a_in_HSE06_MHz": 127, "VASP's_error_percent": {"HSE06": 2, "r²SCAN": 13, "PBEsol": 5}}, "with pure p spin": {"all_electron_a_in_HSE06_MHz": 26.2, "VASP's_error_percent": {"HSE06": 6, "r²SCAN": 67, "PBEsol": 22}}, "VASP's_error_in_b_in_HSE06_percent": 3}}, "¹¹B": {"I": "3/2", "γ/2π_MHz/T": 13.663, "Q_barn": 0.04059, "natural_abundance_percent": 80.1, "tests_on_radicals": {"with s-like spin": {"all_electron_a_in_HSE06_MHz": 375, "VASP's_error_percent": {"HSE06": 1, "r²SCAN": 2, "PBEsol": 4}}, "with pure p spin": {"all_electron_a_in_HSE06_MHz": -22.0, "VASP's_error_percent": {"HSE06": 99, "r²SCAN": -81, "PBEsol": 5}}, "VASP's_error_in_b_in_HSE06_percent": 2}}}, "about_the_shells": "No symmetry was imposed on the runs. The approximate point group has those of the crystal's operations that keep the nearby atoms within 0.07 Å (0.2 Å in a flexible network, if its bonds match), and the main spins and their couplings within 15%, in HSE06 or on a mesh if one was run. Spins and tensors are averaged over it, since the supercell and its k-point often have less symmetry than the defect. Where they split like nuclei by more than that, the group found is too low. A shell is the nuclei of one element that lie about as far from the defect's middle and whose principal values match within about 5% of the largest, by symmetry or by chance. Its values are their mean, and its place, neighbours and axis are those of one of them. Only the defect's own atoms, those with the most spin and the most strongly coupled are given, and none that lies nearly as close to the defect's image in the next cell. The values are for one frozen structure, whose spin can be gathered on fewer atoms than ESR finds. A real centre that hops or tunnels between like distortions shows their average, and one on another of the host's sites may differ.", "approximate_point_group": "C2v", "shells": [{"nucleus": "¹⁴N", "count": 2, "role": "the one with the most spin in HSE06", "place_Å": "1.92 -0.26 0.01", "neighbours": "2 B at 1.39 to 1.40 Å", "spin_on_each_atom": {"HSE06": 0.447, "DD-PBE0": 0.448, "r²SCAN": 0.443, "PBEsol": 0.427}, "spin_in_its_sphere_in_HSE06": {"s": 0.043, "p": 0.316}, "isotropic_a_MHz": {"HSE06": 111, "DD-PBE0": 111, "r²SCAN": 115, "PBEsol": 95.7}, "core's_part_of_a_in_HSE06_MHz": -21.5, "axial_b_MHz": {"HSE06": 22.1, "DD-PBE0": 22.2, "r²SCAN": 22.2, "PBEsol": 20.6}, "principal_values_in_HSE06_MHz": [155, 90.0, 86.8], "axis_of_b_in_HSE06": "0.81 -0.59 0.00", "quadrupole_coupling_eQVzz/h_MHz": {"HSE06": -0.87, "DD-PBE0": -0.86, "r²SCAN": -0.86, "PBEsol": -0.95}, "η_in_HSE06": 0.98}, {"nucleus": "¹¹B", "count": 2, "place_Å": "1.81 -1.65 0.00", "from_the_nearest_atom_with_the_most_spin_Å": 1.4, "neighbours": "3 N at 1.40 to 1.50 Å", "spin_on_each_atom": {"HSE06": 0.012, "DD-PBE0": 0.012, "r²SCAN": 0.011, "PBEsol": 0.016}, "spin_in_its_sphere_in_HSE06": {"s": 0.003, "p": 0.003}, "isotropic_a_MHz": {"HSE06": 13.1, "DD-PBE0": 13.0, "r²SCAN": 10.3, "PBEsol": 15.3}, "core's_part_of_a_in_HSE06_MHz": 0.21, "axial_b_MHz": {"HSE06": 5.26, "DD-PBE0": 5.28, "r²SCAN": 5.28, "PBEsol": 4.96}, "principal_values_in_HSE06_MHz": [23.7, 9.17, 6.57], "axis_of_b_in_HSE06": "0.26 0.97 0.00", "quadrupole_coupling_eQVzz/h_MHz": {"HSE06": 3.41, "DD-PBE0": 3.43, "r²SCAN": 3.45, "PBEsol": 3.16}, "η_in_HSE06": 0.41}, {"nucleus": "¹¹B", "count": 2, "place_Å": "3.13 0.43 0.00", "from_the_nearest_atom_with_the_most_spin_Å": 1.39, "neighbours": "3 N at 1.39 to 1.47 Å", "spin_on_each_atom": {"HSE06": -0.004, "DD-PBE0": -0.004, "r²SCAN": -0.005, "PBEsol": 0.001}, "spin_in_its_sphere_in_HSE06": {"s": -0.002, "p": -0.008}, "isotropic_a_MHz": {"HSE06": -8.39, "DD-PBE0": -8.63, "r²SCAN": -11.6, "PBEsol": -4.03}, "core's_part_of_a_in_HSE06_MHz": 1.68, "axial_b_MHz": {"HSE06": 3.33, "DD-PBE0": 3.33, "r²SCAN": 3.28, "PBEsol": 3.2}, "principal_values_in_HSE06_MHz": [-13.7, -9.76, -1.74], "axis_of_b_in_HSE06": "0.84 0.54 0.00", "quadrupole_coupling_eQVzz/h_MHz": {"HSE06": 3.6, "DD-PBE0": 3.62, "r²SCAN": 3.64, "PBEsol": 3.34}, "η_in_HSE06": 0.36}, {"nucleus": "¹⁴N", "count": 2, "place_Å": "3.08 -2.45 0.00", "from_the_nearest_atom_with_the_most_spin_Å": 2.48, "neighbours": "3 B at 1.44 to 1.50 Å", "spin_on_each_atom": {"HSE06": 0.021, "DD-PBE0": 0.02, "r²SCAN": 0.023, "PBEsol": 0.022}, "spin_in_its_sphere_in_HSE06": {"s": 0.003, "p": 0.015}, "isotropic_a_MHz": {"HSE06": 8.85, "DD-PBE0": 8.86, "r²SCAN": 9.83, "PBEsol": 8.88}, "core's_part_of_a_in_HSE06_MHz": -1.02, "axial_b_MHz": {"HSE06": 1.28, "DD-PBE0": 1.27, "r²SCAN": 1.38, "PBEsol": 1.35}, "principal_values_in_HSE06_MHz": [11.4, 7.58, 7.56], "axis_of_b_in_HSE06": "-0.66 0.75 0.00", "quadrupole_coupling_eQVzz/h_MHz": {"HSE06": 0.32, "DD-PBE0": 0.33, "r²SCAN": 0.3, "PBEsol": 0.22}, "η_in_HSE06": 0.37}, {"nucleus": "¹⁴N", "count": 2, "place_Å": "1.90 4.03 0.00", "from_the_nearest_atom_with_the_most_spin_Å": 2.49, "neighbours": "3 B at 1.43 to 1.47 Å", "spin_on_each_atom": {"HSE06": 0.017, "DD-PBE0": 0.017, "r²SCAN": 0.019, "PBEsol": 0.019}, "spin_in_its_sphere_in_HSE06": {"s": 0.003, "p": 0.013}, "isotropic_a_MHz": {"HSE06": 7.04, "DD-PBE0": 7.04, "r²SCAN": 7.81, "PBEsol": 7.29}, "core's_part_of_a_in_HSE06_MHz": -0.93, "axial_b_MHz": {"HSE06": 1.13, "DD-PBE0": 1.13, "r²SCAN": 1.24, "PBEsol": 1.23}, "principal_values_in_HSE06_MHz": [9.31, 5.92, 5.89], "axis_of_b_in_HSE06": "0.20 0.98 0.00", "quadrupole_coupling_eQVzz/h_MHz": {"HSE06": -0.05, "DD-PBE0": -0.05, "r²SCAN": -0.08, "PBEsol": -0.14}}, {"nucleus": "¹¹B", "count": 2, "place_Å": "3.09 -3.89 0.00", "from_the_nearest_atom_with_the_most_spin_Å": 3.81, "neighbours": "3 N at 1.44 to 1.47 Å", "spin_on_each_atom": {"HSE06": 0.004, "DD-PBE0": 0.004, "r²SCAN": 0.004, "PBEsol": 0.004}, "spin_in_its_sphere_in_HSE06": {"s": 0.001, "p": 0.002}, "isotropic_a_MHz": {"HSE06": 5.81, "DD-PBE0": 5.76, "r²SCAN": 6.6, "PBEsol": 6.6}, "core's_part_of_a_in_HSE06_MHz": -0.23, "axial_b_MHz": {"HSE06": 0.72, "DD-PBE0": 0.72, "r²SCAN": 0.79, "PBEsol": 0.77}, "principal_values_in_HSE06_MHz": [7.25, 5.17, 5.0], "axis_of_b_in_HSE06": "0.00 1.00 0.00", "quadrupole_coupling_eQVzz/h_MHz": {"HSE06": 3.66, "DD-PBE0": 3.68, "r²SCAN": 3.68, "PBEsol": 3.39}, "η_in_HSE06": 0.11}, {"nucleus": "¹¹B", "count": 2, "place_Å": "5.64 0.40 0.00", "from_the_nearest_atom_with_the_most_spin_Å": 3.78, "neighbours": "3 N at 1.43 to 1.45 Å", "spin_on_each_atom": {"HSE06": 0.001, "DD-PBE0": 0.001, "r²SCAN": 0.002, "PBEsol": 0.002}, "spin_in_its_sphere_in_HSE06": {"p": 0.001}, "isotropic_a_MHz": {"HSE06": 1.82, "DD-PBE0": 1.8, "r²SCAN": 2.11, "PBEsol": 2.28}, "core's_part_of_a_in_HSE06_MHz": -0.11, "axial_b_MHz": {"HSE06": 0.51, "DD-PBE0": 0.51, "r²SCAN": 0.54, "PBEsol": 0.54}, "principal_values_in_HSE06_MHz": [2.84, 1.47, 1.16], "axis_of_b_in_HSE06": "0.92 0.38 0.00", "quadrupole_coupling_eQVzz/h_MHz": {"HSE06": 3.69, "DD-PBE0": 3.71, "r²SCAN": 3.72, "PBEsol": 3.42}, "η_in_HSE06": 0.1}, {"nucleus": "¹¹B", "count": 2, "place_Å": "0.63 4.71 0.00", "from_the_nearest_atom_with_the_most_spin_Å": 2.87, "neighbours": "3 N at 1.44 to 1.47 Å", "spin_on_each_atom": {"HSE06": -0.002, "DD-PBE0": -0.002, "r²SCAN": -0.002, "PBEsol": -0.002}, "spin_in_its_sphere_in_HSE06": {"p": -0.001}, "isotropic_a_MHz": {"HSE06": -1.41, "DD-PBE0": -1.42, "r²SCAN": -1.81, "PBEsol": -1.07}, "core's_part_of_a_in_HSE06_MHz": 0.25, "axial_b_MHz": {"HSE06": 0.71, "DD-PBE0": 0.71, "r²SCAN": 0.72, "PBEsol": 0.69}, "principal_values_in_HSE06_MHz": [-2.51, -1.75, 0.01], "axis_of_b_in_HSE06": "0.01 1.00 0.00", "quadrupole_coupling_eQVzz/h_MHz": {"HSE06": 3.63, "DD-PBE0": 3.65, "r²SCAN": 3.65, "PBEsol": 3.35}, "η_in_HSE06": 0.12}], "agreement_between_methods": {"about": "Each is against HSE06. The overlap is 1 − Σ|s − s′|/Σ(|s| + |s′|) over all atoms, and is 1 where their spins are the same. The counts and the mean are over the shells above that have a principal value of 5 MHz or more in HSE06, and the mean is of the changes' sizes, in the principal value whose axis lies nearest to that of HSE06's largest. DD-PBE0 has nearly HSE06's share of exact exchange in this host, so their agreement is little test.", "DD-PBE0": {"overlap_of_the_atoms'_spins": 1.0, "shells_with_the_same_sign_of_a": "6 of 6", "same_strongest_shell": true, "mean_change_in_the_largest_principal_value_percent": 1}, "r²SCAN": {"overlap_of_the_atoms'_spins": 0.99, "shells_with_the_same_sign_of_a": "6 of 6", "same_strongest_shell": true, "mean_change_in_the_largest_principal_value_percent": 12}, "PBEsol": {"overlap_of_the_atoms'_spins": 0.96, "shells_with_the_same_sign_of_a": "6 of 6", "same_strongest_shell": true, "mean_change_in_the_largest_principal_value_percent": 11}}, "host_crystal": {"space_group": "P6_3/mmc", "primitive_cell_Å": ["2.5040 0.0000 0.0000", "-1.2520 2.1685 0.0000", "0.0000 0.0000 6.6610"], "supercell_matrix": [[-2, 3, -1], [-2, 3, 1], [5, 3, -1]], "nearest_image_Å": 12.8}, "run_times": ["a rough start in PBEsol or PBEsol+U, an HSE06 relaxation, and the couplings in HSE06 and then in the three other methods, in VASP (166 atoms): 2,145 s on 16 vCPUs (AMD EPYC)."]}